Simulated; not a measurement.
{"formula": "Sc3S4", "space_group": "Cmmm", "property": "plasma frequency and Fermi velocity", "method": {"name": "r²SCAN", "program": "The DFT code and BoltzTraP2 26.3.1", "known_error": "In our tests on 28 metals, its plasma frequencies missed the measured ones by 13% in the median and were mostly too high, most of all in the magnets Fe and FeSn, at 1.7 and 2.6 times the measured."}, "notes": ["BoltzTraP2 interpolated the bands from 593 irreducible k-points. The sums over the Fermi surface are at 300 K, without spin–orbit coupling. The plasma frequency is Drude's, unscreened. All electrons are taken to have one mean free path λ, which isn't calculated. Correlations that make electrons heavier are left out."], "structure": {"cell": {"a": 7.402, "b": 10.25, "c": 3.679}, "sites": [["Sc", "2a", 0, 0, 0], ["Sc", "4f", 0.25, 0.25, 0.5], ["S", "4h", 0.2425, 0, 0.5], ["S", "4i", 0, 0.2527, 0]], "relaxed_in": "r²SCAN", "starting_structure": "a calculated one from the Alexandria database"}, "values": {"plasma_frequency_eV": 3.7, "rms_fermi_velocity_1e5_m_per_s": 6.4, "resistivity_times_mean_free_path_1e-16_ohm_m2": 23.3, "lowest_plasma_frequency_eV": 3.27, "highest_plasma_frequency_eV": 3.95, "resistivity_times_mean_free_path_along_best_axis_1e-16_ohm_m2": 21.3, "resistivity_times_mean_free_path_along_worst_axis_1e-16_ohm_m2": 27.3}, "ground_state": {"method": "r²SCAN", "program": "dft", "energy_above_hull_meV_per_atom": 6, "magnetic_order": "none"}, "notes_on_the_results": {"notes": ["The plasma frequency is 3.95 eV along c, 3.84 along a and 3.27 along b, with a root mean square of 3.70. On their own k-mesh, these sums have 0.26 states per eV and atom at the Fermi level.", "The resistivity times λ is 21.3 × 10⁻¹⁶ Ω m² along c, 22.2 along a and 27.3 along b, with a harmonic mean of 23.3.", "The remaining notes are on the crystal's structure and ground state.", "The crystal lies 6 meV per atom above another structure of this formula, one built by analogy with a form of Sc₃Se₂S₂, in space group C2/m."]}, "run_times": {"this_property": ["r²SCAN single point with band energies (7 atoms, 336 k-points, bands at 100 k-points): 13 s on 4 vCPUs (AMD EPYC).", "r²SCAN single point with band energies, 4 runs (7 atoms, 336 k-points): from 8 s (bands at 250 k-points) to 11 s (bands at 320 k-points) on 16 vCPUs (AMD EPYC), summing to 36 s.", "BoltzTraP2, band interpolation and Boltzmann transport, 3 runs (7 atoms, 2 bands): from 4 s (250 irreducible k-points) to 5 s (100 irreducible k-points) on 4 vCPUs (AMD EPYC), summing to 13 s.", "Together these used 11 vCPU-minutes."]}}